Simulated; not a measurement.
{"formula": "Y4SnGe2", "space_group": "I-42d", "property": "Mössbauer parameters", "of": {"nucleus": "119Sn"}, "method": {"name": "r²SCAN", "program": "dft", "known_error": "In our tests its isomer shifts missed 27 measured ones by 0.12 mm/s on average, and its splittings were typically a quarter off, and too large for tin(II)."}, "notes": ["The parameters are for atoms at rest. Velocities are for the γ ray of 23.87 keV. The splitting has the sign of eQVzz, for the excited level's tabulated quadrupole moment Q of −132 mb (Stone, IAEA, INDC(NDS)-0833, 2021).", "The isomer shift is against CaSnO₃ or SnO₂, from the density at the nucleus by a straight line that is fitted to the measured shifts of 27 sites. How well it ranks similar crystals hasn't been tested.", "Spin–orbit coupling is left out, which can move the gradients at and beside Sn. In our tests it moved some heavy elements' by next to nothing, and Bi's in Bi₂Se₃ by over half."], "values": {"sites": {"Sn": {"isomer_shift_mm_per_s": 1.83, "quadrupole_splitting_mm_per_s": -0.64, "Vzz_1e21_V_per_m2": 7.75, "asymmetry": 0, "Vzz_axis": "along c"}}}, "structure": {"cell": {"a": 9.043, "c": 8.935}, "sites": [["Y", "16e", 0.0664, 0.1786, 0.3147], ["Sn", "4a", 0, 0, 0], ["Ge", "8d", 0.3731, 0.25, 0.125]], "relaxed_in": "r²SCAN", "starting_structure": "a calculated one from the Alexandria database"}, "ground_state": {"method": "r²SCAN", "program": "dft", "energy_above_hull_meV_per_atom": 21, "magnetic_order": "none"}, "notes_on_the_results": {"notes": ["By Löwdin's projections, Sn's valence shell holds 1.35 s and 3.37 p electrons, of which the p orbital along the axis of Vzz holds 1.09 electrons, and the two across it 1.14 each on average. These counts move charge from anions to cations, so they compare only between sites with like neighbours, and to about 0.03 electron. In our tests an imbalance of under 0.2 electron followed the gradient poorly. In a few test crystals an s electron was worth about +3.6 mm/s of shift, and a p electron −0.4."]}, "run_times": {"this_property": ["r²SCAN single point with electric field gradients (14 atoms, 8×8×8 k-mesh): 19 s on 16 vCPUs (AMD EPYC).", "r²SCAN single point with electric field gradients (14 atoms, 256 k-points): 37 s on 4 vCPUs (AMD EPYC).", "r²SCAN single point (14 atoms, 256 k-points): 49 s on 4 vCPUs (AMD EPYC).", "Together these used 11 vCPU-minutes."]}}